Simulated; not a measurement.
{"formula": "Cu3NiO6", "space_group": "Cmmm", "property": "optical response and colour of a metal", "method": {"name": "r²SCAN+U (U = 2.4 eV on Ni)", "program": "dft", "known_error": "In our tests on 21 metals, its reflectance near 633 nm missed the measured one by 4 percentage points in the median, but by 19 to 28 in copper, TiN and AuAl₂, and in an earlier test by 38 in VN."}, "notes": ["The spectrum is that of independent particles, without local fields or spin–orbit coupling. The free electrons' damping isn't calculated, but taken as 0.1 eV. The transitions between bands are smeared by 0.1 eV, and their lifetimes, which would smooth peaks and dips, are left out.", "A reflectance is a flat surface's at normal incidence, and the colour is that of its mirror reflection in daylight. They and ε are means over polarisations. The film is free-standing and has that mean ε, and the sunlight is AM1.5G. The sphere is far smaller than the wavelength, and a value for a range is a mean over photon energy. The dip is the lowest clear local minimum from 390 to 750 nm, and its place is only rough.", "r²SCAN+U puts the filled d bands of Cu too high, so any transitions from them begin too low, in a true metal by some tenths of an eV. These are the figures of the magnetic order that is given, and can change much with that order. The plasma energy and colour can be far off if the moments are false.", "The lowest plasmon is taken as the first energy at which ε₁ rises through zero with an ε₂ under 2, or under 5 if that zero is sharp.", "The remaining notes are on the crystal's structure and ground state.", "r²SCAN+U can choose the wrong magnetic order, or give one to a crystal that really has none."], "caution": "The crystal's structure or ground state is in some doubt; see the notes after the results.", "values": {"unscreened_plasma_energy_of_free_electrons_eV": 2.2, "least_unscreened_plasma_energy_over_polarisations_eV": 1.46, "polarisation_of_plasmon_and_onset": "along c", "lowest_plasmon_eV": null, "interband_onset_eV": 0.38, "reflectance_percent": {"450 nm": 45, "550 nm": 41, "633 nm": 47, "650 nm": 48}, "permittivity_at_633_nm": {"ε1": 0.84, "ε2": 14}, "dip_in_reflectance": {"wavelength_nm": 550, "reflectance_percent": 41}, "interband_ε2": {"0.5 eV": 10, "0.75 eV": 8.7, "1 eV": 13, "1.25 eV": 18, "1.5 eV": 17, "2 eV": 13, "3 eV": 8.4, "5 eV": 2.6}, "colour_CIELAB": {"L*": 72, "a*": 3, "b*": -2, "C*": 3}, "sunlight_absorbed_by_an_opaque_piece_percent": 55, "daylight_through_a_10_nm_film_percent": 34, "width_of_hyperbolic_range_eV": 0.33, "absorption_of_a_small_sphere_in_water_um2_per_um3": {"400 to 700 nm": 22, "700 to 1350 nm": 5.6}, "mean_interband_ε2_from_800_to_2500_nm": 13}, "structure": {"cell": {"a": 7.055, "b": 9.473, "c": 2.922}, "sites": [["Cu", "2a", 0, 0, 0], ["Cu", "4f", 0.25, 0.25, 0.5], ["Ni", "2b", 0.5, 0, 0], ["O", "4j", 0, 0.3648, 0.5], ["O", "8p", 0.1876, 0.1286, 0]], "relaxed_in": "r²SCAN+U (U = 2.4 eV on Ni)", "starting_structure": "a calculated one from the Alexandria database"}, "ground_state": {"method": "r²SCAN+U", "program": "dft", "energy_above_hull_meV_per_atom": 88, "magnetic_order": "ferrimagnetic"}, "notes_on_the_results": {"notes": ["The free electrons' plasma energy is 2.20 eV (1.5 along a, 1.5 along b and 3.2 along c). The plasmon is given for light polarised along c, where the crystal conducts best. That polarisation's ε₁ first rises through zero at 0.84 eV, but with an ε₂ of 5.7 that is too damped to count as a plasmon. That polarisation has no plasmon up to 24 eV. By axis, the lowest plasmons are: 5.44 eV (a zero at 0.26 eV is too damped) along a, 6.10 eV (a zero at 0.25 eV is too damped) along b and none under 8 eV (a zero at 0.84 eV is too damped) along c.", "Up to 8 eV, the mean ε₂ of the transitions between bands has a local peak of 18 at 1.4 eV. For light polarised along c, the ε₂ of the transitions between bands first reaches 1 at 0.38 eV.", "At 633 nm, by axis, ε is −1.0 + 11i along a, 2.6 + 20i along b and 0.97 + 12i along c. Depending on the polarisation, it reflects 45% along a, 52% along b and 44% along c, a contrast of 7 points by the unrounded values.", "Between 0.5 and 5 eV, a small sphere of it in water absorbs with its most prominent peak at 4.84 eV, where its cross-section for each volume is 95 μm² per μm³ and ε is −1.5 + 1.9i for the polarisation that absorbs most. The sphere's plasmon needs ε₁ near −3.5 and a small ε₂.", "From 0.34 eV to 0.67 eV the crystal is hyperbolic: ε₁ is negative for one polarisation and positive for another, and in both larger in size than ε₂. The loss matters least at 0.53 eV, where ε is 19 + 12i along a, 8.6 + 15i along b and −18 + 12i along c. Its lower end is set by the positive ε₁, and just beyond it ε is 11 + 11i along a. Its upper end is set by the negative ε₁, and just beyond it ε is −7.9 + 8.1i along c.", "The remaining notes are on the crystal's structure and ground state.", "The crystal comes out as a metal with its U, which suits insulators: a U favours moments, and an order of charges or orbitals that would open a gap can be missed."]}, "run_times": {"this_property": ["r²SCAN+U single point with independent-particle optics (10 atoms, 882 k-points, 39 empty bands, spin-polarised): 14 min on 16 vCPUs (AMD EPYC)."]}}